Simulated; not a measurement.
{"formula": "NaReO4", "space_group": "I4_1/a", "property": "infrared spectrum", "method": {"name": "r²SCAN, from the harmonic vibrations at Γ and the Born charges", "program": "dft", "known_error": "In our tests of r²SCAN on 200 measured infrared and Raman lines of 41 crystals, half of the frequencies were within 1.6% and nine in ten within 7%, soft ones worst, but no intensity was compared with a measurement."}, "notes": ["By symmetry, the optical modes are 3Ag + 5Bg + 5Eg, seen in Raman spectra alone; 4Au + 4Eu, seen in infrared spectra alone; and 3Bu, seen in neither.", "Only a few kinds of bond are examined in naming a mode's motion, so it may also stretch others.", "The lines are at their harmonic, transverse frequencies. Stability away from Γ wasn't calculated. Intensities are areas, averaged over directions and for a mole of the formula as it's written. A relative one has the largest as 100, and is null where symmetry forbids the line. Brackets give the direction of the field that is absorbed. Only the main shares of the kinetic energy are given.", "The values leave out spin–orbit coupling.", "The remaining notes are on the crystal's structure and ground state.", "The gap in r²SCAN is typically 20 to 30% too narrow, by our tests."], "values": {"infrared_active_lines": 8, "strongest_line_cm-1": 912, "its_intensity_km_per_mol": 945, "total_intensity_km_per_mol": 2091, "highest_polar_longitudinal_frequency_cm-1": 968, "lines": [{"frequency_cm-1": 80, "symmetry": "Bg", "relative_intensity": null, "raman_active": true, "kinetic_energy": "Re 81%, O 17%", "motion": "shifts ReO₄ groups"}, {"frequency_cm-1": 92, "symmetry": "Eg", "relative_intensity": null, "raman_active": true, "kinetic_energy": "Re 80%, O 19%", "motion": "shifts ReO₄ groups"}, {"frequency_cm-1": 102, "symmetry": "Eu (⊥ c)", "relative_intensity": 0, "raman_active": false, "kinetic_energy": "O 81%, Na 16%", "motion": "turns ReO₄ groups"}, {"frequency_cm-1": 131, "symmetry": "Eg", "relative_intensity": null, "raman_active": true, "kinetic_energy": "Na 98%"}, {"frequency_cm-1": 134, "symmetry": "Eu (⊥ c)", "relative_intensity": 22, "raman_active": false, "kinetic_energy": "Na 76%, O 21%"}, {"frequency_cm-1": 135, "symmetry": "Au (∥ c)", "relative_intensity": 7, "raman_active": false, "kinetic_energy": "Na 91%"}, {"frequency_cm-1": 151, "symmetry": "Bg", "relative_intensity": null, "raman_active": true, "kinetic_energy": "Na 97%"}, {"frequency_cm-1": 165, "symmetry": "Ag", "relative_intensity": null, "raman_active": true, "kinetic_energy": "O 100%", "motion": "turns ReO₄ groups"}, {"frequency_cm-1": 198, "symmetry": "Eg", "relative_intensity": null, "raman_active": true, "kinetic_energy": "O 98%", "motion": "turns ReO₄ groups"}, {"frequency_cm-1": 226, "symmetry": "Bu", "relative_intensity": null, "raman_active": false, "kinetic_energy": "O 100%", "motion": "turns ReO₄ groups"}, {"frequency_cm-1": 274, "symmetry": "Au (∥ c)", "relative_intensity": 12, "raman_active": false, "kinetic_energy": "O 87%", "motion": "bends ReO₄ groups"}, {"frequency_cm-1": 301, "symmetry": "Eu (⊥ c)", "relative_intensity": 13, "raman_active": false, "kinetic_energy": "O 87%", "motion": "bends ReO₄ groups"}, {"frequency_cm-1": 322, "symmetry": "Bg", "relative_intensity": null, "raman_active": true, "kinetic_energy": "O 98%", "motion": "bends ReO₄ groups"}, {"frequency_cm-1": 339, "symmetry": "Ag", "relative_intensity": null, "raman_active": true, "kinetic_energy": "O 100%", "motion": "bends ReO₄ groups"}, {"frequency_cm-1": 381, "symmetry": "Bu", "relative_intensity": null, "raman_active": false, "kinetic_energy": "O 100%", "motion": "bends ReO₄ groups"}, {"frequency_cm-1": 385, "symmetry": "Eg", "relative_intensity": null, "raman_active": true, "kinetic_energy": "O 94%", "motion": "bends ReO₄ groups"}, {"frequency_cm-1": 386, "symmetry": "Bg", "relative_intensity": null, "raman_active": true, "kinetic_energy": "O 97%", "motion": "bends ReO₄ groups"}, {"frequency_cm-1": 398, "symmetry": "Au (∥ c)", "relative_intensity": 0, "raman_active": false, "kinetic_energy": "O 99%", "motion": "bends ReO₄ groups"}, {"frequency_cm-1": 898, "symmetry": "Au (∥ c)", "relative_intensity": 66, "raman_active": false, "kinetic_energy": "O 90%", "motion": "stretches Re–O antisymmetrically"}, {"frequency_cm-1": 901, "symmetry": "Eg", "relative_intensity": null, "raman_active": true, "kinetic_energy": "O 88%", "motion": "stretches Re–O antisymmetrically"}, {"frequency_cm-1": 912, "symmetry": "Eu (⊥ c)", "relative_intensity": 100, "raman_active": false, "kinetic_energy": "O 88%", "motion": "stretches Re–O antisymmetrically"}, {"frequency_cm-1": 939, "symmetry": "Bg", "relative_intensity": null, "raman_active": true, "kinetic_energy": "O 88%", "motion": "stretches Re–O antisymmetrically"}, {"frequency_cm-1": 985, "symmetry": "Ag", "relative_intensity": null, "raman_active": true, "kinetic_energy": "O 100%", "motion": "stretches Re–O symmetrically"}, {"frequency_cm-1": 991, "symmetry": "Bu", "relative_intensity": null, "raman_active": false, "kinetic_energy": "O 100%", "motion": "stretches Re–O symmetrically"}]}, "structure": {"origin_choice": 2, "cell": {"a": 5.345, "c": 11.575}, "sites": [["Na", "4a", 0, 0.25, 0.125], ["Re", "4b", 0, 0.25, 0.625], ["O", "16f", 0.1351, 0.0188, 0.7094]], "relaxed_in": "r²SCAN", "starting_structure": "a calculated one from the Materials Project"}, "ground_state": {"method": "r²SCAN", "program": "dft", "energy_above_hull_meV_per_atom": 0, "magnetic_order": "none"}, "notes_on_the_results": {"notes": ["The Born charges, as means over directions and each element's atoms, are 1.33 for Na, 3.75 for Re and −1.27 for O. A line's dipole needn't follow from the mean Born charges, since their principal values run from −2.38 to −0.62 for O."]}, "run_times": {"this_property": ["r²SCAN DFPT Γ-point phonons, permittivity and Born charges with their ground state (12 atoms, 75 k-points, further k-points of its own for the field's response): 34 s on 4 vCPUs (Intel Xeon 6975P-C)."]}}